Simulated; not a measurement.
{"formula": "Mg3HgSe4", "space_group": "Pmn2_1", "property": "point defect", "of": {"defect": "interstitial Se"}, "method": {"name": "r²SCAN+rVV10 supercell at one k-point, searched from several starting structures in PBEsol, corrected for its size, and set against HSE06's band edges", "program": "VASP 6.6.1, with our DFT code for the band edges and the permittivity, and pydefect 0.10.1 for the correction", "known_error": "This sort of defect wasn't checked systematically, but donors' levels deeper than 0.1 eV were 0.4 eV from measured ones on average, and anion vacancies' 0.6 eV; formation energies were 0.5 eV off for Schottky and Frenkel pairs, nearly all in halides, and a like calculation of neutral oxygen vacancies was 0.8 eV off."}, "notes": ["Charges from +4 to −2 were calculated, in a supercell of 48 atoms whose images lie 10.1 Å apart. There, at one mean-value k-point, away from Γ, VASP relaxed 23 defect structures with PBEsol, and then, with r²SCAN+rVV10, the best at each charge that the defect held. A relaxation stops, often at its first step in the second functional, once it is predicted to gain under 4 meV more in the first or 8 meV in the second, and that gain is counted. One that runs out of steps may have up to 50 meV left. The size correction (after Kumagai and Oba) uses a static permittivity of 8.5 to 9.2 by axis.", "The remaining notes are on the crystal's structure and ground state.", "The gap in r²SCAN+rVV10 is typically 20 to 30% too narrow, by our tests."], "caution": "Some of these results are doubtful; see the notes after them.", "values": {"host_band_gap_eV": 2.57, "stable_charges": [2, 0, -2], "further_charges_may_be_stable": true, "transition_levels": [{"charges": "+2/0", "above_valence_band_eV": 0.5, "below_conduction_band_eV": 2.07}, {"charges": "0/-2", "above_valence_band_eV": 2.53, "below_conduction_band_eV": 0.04}], "formation_energy_with_fermi_level_at_valence_band_top_eV": {"+4": 0.42, "+3": 0.24, "+2": 0.2, "+1": 0.71, "0": 1.19, "-2": 6.25}, "formation_energy_with_fermi_level_in_mid_gap_eV": 1.19, "growth_for_these_energies": {"favours_the_defect": "most", "chemical_potentials_from_elements_at_0_K_eV": {"Se": -0.07}, "in_equilibrium_with": ["the phases into which the crystal would decompose, in its place", "solid MgSe from the Materials Project", "solid MgSe₂ from the Materials Project"]}, "opposite_growth": {"chemical_potentials_from_elements_at_0_K_eV": {"Se": -0.51}, "in_equilibrium_with": ["the phases into which the crystal would decompose, in its place", "elemental Hg", "solid HgSe from the Materials Project"], "adds_to_formation_energy_eV": 0.44}, "capture_of_a_carrier": {"charge_before": 2, "captures": "electron", "zero_phonon_line_eV": 2.05, "relaxation_energy_eV": 1.3, "mean_phonon_energy_meV": 20, "huang_rhys_factor": 66.5, "classical_barrier_to_nonradiative_capture_eV": 0.11, "emission_peak_if_radiative_eV": 0.75, "emission_width_at_300_K_eV": 0.62}}, "structure": {"cell": {"a": 8.466, "b": 7.33, "c": 6.896}, "sites": [["Mg", "2a", 0, 0.1674, 0], ["Mg", "4b", 0.2496, 0.3337, 0.4996], ["Hg", "2a", 0, 0.833, 0.5028], ["Se", "2a", 0, 0.1767, 0.372], ["Se", "2a", 0, 0.8342, 0.8905], ["Se", "4b", 0.2425, 0.3378, 0.8718]], "relaxed_in": "r²SCAN+rVV10", "starting_structure": "a calculated one from the Alexandria database"}, "ground_state": {"method": "r²SCAN+rVV10", "program": "our DFT code", "energy_above_hull_meV_per_atom": 30, "magnetic_order": "none"}, "notes_on_the_results": {"notes": ["Aligned by the mean electrostatic potential, HSE06's valence-band top lies 0.31 eV below r²SCAN+rVV10's, and its conduction-band bottom 0.17 eV above r²SCAN+rVV10's, whose gap is 2.09 eV with the supercell's settings. These values leave out spin–orbit coupling, which narrows the ground state's gap by 0.10 eV. Unless it is said below, a deep level stays put while those edges move, so its depth changes by that edge's shift.", "The level (+2/0) takes more than one electron at once, but there the charge +1 lies 0.02 eV higher, so near that a negative U isn't shown. The level (0/−2) takes more than one electron at once (negative U), and there the charge −1 lies 0.28 eV higher with its hole self-trapped (and its self-interaction taken out).", "At a charge of −2, it has 1 Hg at 2.51 Å and 4 Mg at 2.69 to 2.76 Å, and one Se atom has moved 0.9 Å away from it. At a charge of 0, it has 1 Se at 2.41 Å and 3 Mg at 2.52 to 2.69 Å, and one Se atom has moved 1.3 Å away from it. At a charge of +2, it has 2 Se at 2.39 to 2.43 Å and 1 Hg at 2.80 Å, and one Se atom has moved 0.9 Å away from it.", "At a charge of +4 it or the atoms near it can rearrange, but the best such structure that was found misses being stable by 0.22 eV where it comes nearest: it has 3 Se at 2.40 to 2.54 Å, and one Mg atom has moved 1.5 Å away from it.", "These energies put the crystal 30 meV per atom above its competing phases of other formulas, which is within the functional's error, so it is taken as level with them, which narrows the chemical potentials' range or fixes them. From its element at 0 K, whatever else that would form, it costs 0.07 eV less.", "At a charge of +2 the defect can capture an electron from the conduction-band bottom, which frees 2.05 eV. The atoms then move, by 13.7 amu^½ Å in mass-weighted distance, and give 1.30 eV to phonons, so the emission peaks at 0.75 eV. Of that relaxation, 0.10 eV is the correction for the cell's size, mostly for the ions' polarisation beyond it. The motion and its forces are only those within the cell. By the forces that set off that motion, the phonons' mean energy is 20 meV, and so the Huang–Rhys factor is 66. That makes the band 0.38 eV wide at half its height in the cold, and 0.62 eV at 300 K. The two states' parabolas cross 0.11 eV up, which is the classical barrier to capture without light. Any error in HSE06's gap passes into these energies. This capture is at the level (+2/+1), 0.52 eV above the valence-band top and 2.05 eV below the conduction-band bottom. That isn't among the levels above, since the state at a charge of +1 misses being stable by 0.02 eV where it comes nearest. In that state, with one unpaired electron and 66% of the atoms' spin on two Se, it has 1 Se at 2.34 Å and 3 Mg at 2.59 to 2.81 Å, and one Se atom has moved 1.3 Å away from it. Stiff modes rule the phonons' mean energy, so the Huang–Rhys factor is a lower bound. In our tests in GaN, this method's emission peaks were 0.15 to 0.9 eV too low.", "At a charge of +4 at least one starting structure didn't settle, or rearranged the whole cell, and is left out. That near the conduction-band bottom, and at so high a charge, (0/−2) may not lie in the gap at all, given the error of the correction for the cell's size.", "With the Fermi level at the valence-band top, the formation energy is 4.00 eV at a charge of −1. By these runs that charge is never stable.", "The size correction reaches 3.0 eV, so the energy at a charge of +4 and +3 is less sure. The level (0/−2) lies inside r²SCAN's own conduction band, and would leave the gap if it moved with that edge to HSE06's. Each charge's spin was chosen at a k-point that splits degenerate levels, and in PBEsol unless another came close there, so a higher one may be the true one. Only its likeliest places were calculated, so a lower one may have been missed. Only the nearest neighbours are listed, so longer bonds may be left out. HSE06 often makes so wide a gap too narrow, by a few tenths of an eV or, in the widest, by over 2 eV, so levels may lie further from one edge or both than is given, and one just inside the true gap may be missed. The edges' error also passes into the formation energies of charged states, and of those with a shallow or localised carrier."]}, "run_times": {"this_property": ["Our DFT code, r²SCAN single point, 2 runs (16 atoms): 12 s (24 k-points) and 42 s (96 k-points) on 4 vCPUs (AMD EPYC).", "Our DFT code, r²SCAN single point with band energies (16 atoms, 24 k-points, bands at 54 k-points): 20 s on 16 vCPUs (AMD EPYC).", "Our DFT code, r²SCAN single point with band energies, 2 runs (16 atoms): 24 s (24 k-points, bands at 9 k-points) and 34 s (54 k-points, bands at 4 k-points) on 4 vCPUs (AMD EPYC).", "Our DFT code, HSE06 single point with band energies (16 atoms, 36 k-points, bands at 1 k-point): 3.1 min on 16 vCPUs (AMD EPYC).", "Our DFT code, r²SCAN DFPT Γ-point phonons, permittivity and Born charges with their ground state (16 atoms, 36 k-points, further k-points of its own for the field's response): 2.1 min on 16 vCPUs (AMD EPYC).", "pydefect, finite-size charge corrections, 33 runs: 2 to 6 s each on 4 vCPUs (AMD EPYC), summing to 99 s.", "Its runs, timed or not, include those on the perfect crystal, and any on an element, but not those behind its hull of competing phases."]}}